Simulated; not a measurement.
{"formula": "Zn3In2S6", "space_group": "P3m1", "property": "band gap under pressure", "method": {"name": "r²SCAN+rVV10, from cells of slightly less and more volume with the shape and atoms relaxed, at 0 K", "program": "dft", "known_error": "In our tests of r²SCAN on nine mostly stiff crystals without moments, the gap's dE/d ln V was on average 1.0 eV from the measured one and its dE/dP 7 meV per GPa, though a soft crystal's error per GPa can be many times that."}, "notes": ["Its molecules, chains or layers are only weakly bound to one another, so the modulus, and any slope per GPa, is rough."], "caution": "The crystal's structure or ground state is in some doubt; see the notes after the results.", "values": {"gap_slope_with_pressure_meV_per_GPa": 83.1, "gap_slope_with_log_volume_eV": -5.63, "least_direct_gap_slope_with_log_volume_eV": -5.63, "hydrostatic_bulk_modulus_GPa": 67.8}, "structure": {"cell": {"a": 3.859, "c": 18.157}, "sites": [["Zn", "1a", 0, 0, 0], ["Zn", "1a", 0, 0, 0.4221], ["Zn", "1b", "1/3", "2/3", 0.5892], ["In", "1b", "1/3", "2/3", 0.1845], ["In", "1c", "2/3", "1/3", 0.7957], ["S", "1a", 0, 0, 0.2401], ["S", "1a", 0, 0, 0.556], ["S", "1a", 0, 0, 0.8764], ["S", "1b", "1/3", "2/3", 0.0461], ["S", "1b", "1/3", "2/3", 0.3847], ["S", "1b", "1/3", "2/3", 0.7232]], "relaxed_in": "r²SCAN+rVV10", "starting_structure": "a calculated one from the Materials Project"}, "ground_state": {"method": "r²SCAN+rVV10", "program": "dft", "energy_above_hull_meV_per_atom": 78, "band_gap_eV": 0.32, "magnetic_order": "none"}, "notes_on_the_results": {"notes": ["With 1% less and more volume (steps of 0.01 in ln V), and the shape and atoms relaxed, the pressure changes by +0.70 and −0.66 GPa, which is a bulk modulus of 67.8 GPa. Each 1% of volume changes a by 0.31% and c by 0.38%.", "The r²SCAN+rVV10 gap changes by +56 meV when squeezed and by −56 meV when stretched, so dE/d ln V is −5.63 eV and dE/dP is 83.1 meV per GPa.", "The gap stays direct, so the least direct gap has nearly the same slope.", "The remaining notes are on the crystal's structure and ground state.", "In r²SCAN+rVV10, a gap as narrow as this crystal's is often half the real one, or less."]}, "run_times": {"this_property": ["r²SCAN+rVV10 relaxation in a fixed cell, 5 runs (11 atoms, 200 k-points): from 6 s (1 step) to 20 s (6 steps) on 16 vCPUs (AMD EPYC), summing to 71 s.", "r²SCAN+rVV10 single point with band energies, 3 runs (11 atoms, 144 k-points, bands at 33 k-points): 14 to 16 s each on 4 vCPUs (AMD EPYC), summing to 45 s.", "Together these used 22 vCPU-minutes."]}}